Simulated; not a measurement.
{"formula": "Ca4Bi6O13", "space_group": "Amm2", "property": "Bader charges", "method": {"name": "r²SCAN, with Bader's analysis of the density", "program": "our DFT code", "known_error": "In our tests on over 100 crystals, our DFT code's and VASP's mean charges of an element differed by 0.01 e in the median, and by about 0.3 e at most, in perchlorates, where our DFT code's match a calculation with all the electrons."}, "notes": ["Sites are numbered by element in the order of the structure's list, and are given only where an element's atoms differ by 0.05 e or more.", "A Bader charge is not an oxidation state: in a salt it's usually smaller, and in an alloy it also counts how the atoms share the space.", "Our own script averages the atoms' charges, and gives any maximum of the density on a bond between two like atoms of a non-metal or metalloid to those atoms.", "The values leave out spin–orbit coupling.", "The remaining notes are on the crystal's structure and ground state.", "With spin–orbit coupling a gap in r²SCAN is usually too narrow, so it needn't be nearer the real one than the gap without."], "structure": {"cell": {"a": 7.229, "b": 17.473, "c": 5.935}, "sites": [["Ca", "8f", 0.2469, 0.2147, 0], ["Bi", "4c", 0.2723, 0, 0.0707], ["Bi", "4d", 0, 0.1118, 0.5495], ["Bi", "4e", 0.5, 0.1136, 0.558], ["O", "2a", 0, 0, 0.168], ["O", "4d", 0, 0.217, 0.7156], ["O", "4e", 0.5, 0.2203, 0.706], ["O", "8f", 0.2432, 0.1536, 0.3559], ["O", "8f", 0.267, 0.0895, 0.8401]], "relaxed_in": "r²SCAN", "starting_structure": "a calculated one from the Materials Project"}, "values": {"mean_charges_e": {"Ca": 1.59, "Bi": 1.78, "O": -1.31}, "charges_of_unlike_sites_e": {"Bi1": 1.74, "Bi2": 1.82, "Bi3": 1.79, "O1": -1.24, "O2": -1.35, "O3": -1.33, "O4": -1.33, "O5": -1.29}, "mean_basin_volumes_Å3": {"Ca": 12.0, "Bi": 21.2, "O": 15.3}}, "ground_state": {"method": "r²SCAN", "program": "our DFT code", "energy_above_hull_meV_per_atom": 4, "magnetic_order": "none"}, "notes_on_the_results": {"notes": ["The remaining notes are on the crystal's structure and ground state.", "The crystal's relaxation began in space group Cm with 46 atoms in the primitive cell, and ended within 0.03 Å of the higher symmetry of space group Amm2.", "Without spin–orbit coupling, a wide gap in r²SCAN of an oxide of Bi is typically within about 10% of the measured edge of absorption."]}, "run_times": {"this_property": ["Our DFT code, r²SCAN single point with Bader charges (23 atoms, 120 k-points): 17 s on 16 vCPUs (AMD EPYC)."]}}